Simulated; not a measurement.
{"material": "amorphous Nb₀.₉B₀.₁O₁.₇₅N₀.₄₄ on GaN", "family": "amorphous insulators on GaN and silicon carbide", "design": {"channel": "GaN", "host": "Nb", "guest": "B", "share": 0.1, "nitrogen": 0.2}, "what": "one periodic stack of amorphous Nb₀.₉B₀.₁O₁.₇₅N₀.₄₄ and GaN(0001), with two interfaces", "formula": "Ga120Nb31B3H18N136O67", "method": "Quenched from the melt with the learned potential PET-MAD, and partly relaxed in r²SCAN with the channel's inner planes held. The barriers use this stack's line-up, HSE06 edges for the channel, and dielectric-dependent PBE0 edges for the vibrating glass. The channel is two mirrored halves, whose backs are capped with hydrogen and face each other across a gap.", "check_against_measurements": {"summary": "Barriers for holes were compared with 18 photoemission values from three groups, mostly of simple oxides on GaN. A change of insulator within one group's values was 0.63 eV off, against 1.03 eV for predicting no change, but among the metal oxides alone it was hardly better than predicting no change. Barriers for electrons failed the same check (1.6 eV off, no better than no change), and oxynitrides, the interface's own dipole and the other properties are unchecked.", "properties": {"barrier for holes": {"bar": "missed, with an error in a change of 0.63 eV, where 0.5 was allowed and predicting no change gives 1.03", "least_change_taken_as_resolved": "0.65 eV"}}, "failed": {"barrier for electrons": "an error in a change of 1.63 eV, against a bar of 0.50 and 1.60 for predicting no change"}}, "known_limit": "Against 12 measured cases on GaN and SiC, ten of this method's conduction edges were within about 0.8 eV, as often high as low. MgO's was about 3 eV too low, and that of an oxide of Al and Ti 1.5 eV too high. So a change in the barrier for electrons between insulators was no better than predicting none.", "caveats": ["By our own rule, a cell is partly crystallised if its cations' strongest Bragg peak is over half a perfect crystal's. Glassy ones have 0.15 to 0.4 of it, and some lie between.", "The hybrid's gaps of these glasses can miss those of real films by about 2 eV either way. Silica's is 9.9 eV against a measured 8.9 (Afanas'ev and Stesmans, 2000), and MgO's barriers on GaN are 2.3 eV for holes and 0.1 for electrons, against a measured 1.2 and 2.8 (Supardan and colleagues, 2019)."], "quench_ps": 13.8, "partly_crystallised": false, "strongest_bragg_peak_of_the_cations": 0.281, "barriers_ev": {"electrons": 0.715, "holes": 0.119}, "r2scan_gap_at_one_k_point_ev": 2.103, "largest_force_left_ev_angstrom": 0.357, "structure_from_learned_potential": {"lattice_angstrom": [[9.567, 5.524, 0.0], [-9.567, 5.524, 0.0], [0.0, 0.0, 50.065]], "sites_fractional": [["Ga", 0.0002, 0.5019, 0.5555], ["Ga", 0.1693, 0.8329, 0.561], ["Ga", 0.0009, 0.0051, 0.5607], ["Ga", 0.1647, 0.3366, 0.5602], ["Ga", 0.3352, 0.6666, 0.5624], ["Ga", 0.3301, 0.1667, 0.5577], ["Ga", 0.4977, 0.4979, 0.5594], ["Ga", 0.6694, 0.8319, 0.5625], ["Ga", 0.5012, 0.0014, 0.5598], ["Ga", 0.6638, 0.3385, 0.5612], ["Ga", 0.8367, 0.6699, 0.562], ["Ga", 0.8298, 0.172, 0.5593], ["N", 0.1729, 0.6699, 0.5471], ["N", 0.3317, 0.9975, 0.5472], ["N", 0.1646, 0.1704, 0.5474], ["N", 0.3326, 0.5013, 0.548], ["N", 0.5028, 0.8336, 0.5492], ["N", 0.4972, 0.333, 0.5462], ["N", 0.6691, 0.6658, 0.5481], ["N", 0.8321, 0.0031, 0.5487], ["N", 0.6637, 0.1713, 0.5472], ["N", 0.8301, 0.5026, 0.5473], ["N", 0.0023, 0.8371, 0.549], ["N", 0.9991, 0.3331, 0.5459], ["Ga", 0.1692, 0.6683, 0.5083], ["Ga", 0.3331, 0.999, 0.5084], ["Ga", 0.1661, 0.1673, 0.5083], ["Ga", 0.3332, 0.5004, 0.5088], ["Ga", 0.5006, 0.8329, 0.5094], ["Ga", 0.5002, 0.3335, 0.508], ["Ga", 0.6674, 0.6667, 0.509], ["Ga", 0.8327, 1.0, 0.5091], ["Ga", 0.6662, 0.1678, 0.5085], ["Ga", 0.8313, 0.5002, 0.5083], ["Ga", 0.0002, 0.8335, 0.5092], ["Ga", 0.0, 0.3325, 0.5076], ["N", 0.0, 0.5, 0.4958], ["N", 0.1667, 0.8333, 0.4958], ["N", 0.0, 0.0, 0.4958], ["N", 0.1667, 0.3333, 0.4958], ["N", 0.3333, 0.6667, 0.4958], ["N", 0.3333, 0.1667, 0.4958], ["N", 0.5, 0.5, 0.4958], ["N", 0.6667, 0.8333, 0.4958], ["N", 0.5, 0.0, 0.4958], ["N", 0.6667, 0.3333, 0.4958], ["N", 0.8333, 0.6667, 0.4958], ["N", 0.8333, 0.1667, 0.4958], ["Ga", 0.0, 0.5, 0.4567], ["Ga", 0.1667, 0.8333, 0.4567], ["Ga", 0.0, 0.0, 0.4567], ["Ga", 0.1667, 0.3333, 0.4567], ["Ga", 0.3333, 0.6667, 0.4567], ["Ga", 0.3333, 0.1667, 0.4567], ["Ga", 0.5, 0.5, 0.4567], ["Ga", 0.6667, 0.8333, 0.4567], ["Ga", 0.5, 0.0, 0.4567], ["Ga", 0.6667, 0.3333, 0.4567], ["Ga", 0.8333, 0.6667, 0.4567], ["Ga", 0.8333, 0.1667, 0.4567], ["N", 0.1667, 0.6667, 0.4439], ["N", 0.3333, 1.0, 0.4439], ["N", 0.1667, 0.1667, 0.4439], ["N", 0.3333, 0.5, 0.4439], ["N", 0.5, 0.8333, 0.4439], ["N", 0.5, 0.3333, 0.4439], ["N", 0.6667, 0.6667, 0.4439], ["N", 0.8333, 1.0, 0.4439], ["N", 0.6667, 0.1667, 0.4439], ["N", 0.8333, 0.5, 0.4439], ["N", 0.0, 0.8333, 0.4439], ["N", 1.0, 0.3333, 0.4439], ["Ga", 0.1667, 0.6667, 0.4048], ["Ga", 0.3333, 1.0, 0.4048], ["Ga", 0.1667, 0.1667, 0.4048], ["Ga", 0.3333, 0.5, 0.4048], ["Ga", 0.5, 0.8333, 0.4048], ["Ga", 0.5, 0.3333, 0.4048], ["Ga", 0.6667, 0.6667, 0.4048], ["Ga", 0.8333, 1.0, 0.4048], ["Ga", 0.6667, 0.1667, 0.4048], ["Ga", 0.8333, 0.5, 0.4048], ["Ga", 0.0, 0.8333, 0.4048], ["Ga", 1.0, 0.3333, 0.4048], ["N", 0.0, 0.5, 0.392], ["N", 0.1667, 0.8333, 0.392], ["N", 0.0, 0.0, 0.392], ["N", 0.1667, 0.3333, 0.392], ["N", 0.3333, 0.6667, 0.392], ["N", 0.3333, 0.1667, 0.392], ["N", 0.5, 0.5, 0.392], ["N", 0.6667, 0.8333, 0.392], ["N", 0.5, 0.0, 0.392], ["N", 0.6667, 0.3333, 0.392], ["N", 0.8333, 0.6667, 0.392], ["N", 0.8333, 0.1667, 0.392], ["Ga", 0.0, 0.5, 0.3529], ["Ga", 0.1667, 0.8333, 0.3529], ["Ga", 0.0, 0.0, 0.3529], ["Ga", 0.1667, 0.3333, 0.3529], ["Ga", 0.3333, 0.6667, 0.3529], ["Ga", 0.3333, 0.1667, 0.3529], ["Ga", 0.5, 0.5, 0.3529], ["Ga", 0.6667, 0.8333, 0.3529], ["Ga", 0.5, 0.0, 0.3529], ["Ga", 0.6667, 0.3333, 0.3529], ["Ga", 0.8333, 0.6667, 0.3529], ["Ga", 0.8333, 0.1667, 0.3529], ["N", 0.1667, 0.6667, 0.3401], ["N", 0.3333, 1.0, 0.3401], ["N", 0.1667, 0.1667, 0.3401], ["N", 0.3333, 0.5, 0.3401], ["N", 0.5, 0.8333, 0.3401], ["N", 0.5, 0.3333, 0.3401], ["N", 0.6667, 0.6667, 0.3401], ["N", 0.8333, 1.0, 0.3401], ["N", 0.6667, 0.1667, 0.3401], ["N", 0.8333, 0.5, 0.3401], ["N", 0.0, 0.8333, 0.3401], ["N", 1.0, 0.3333, 0.3401], ["H", 0.3333, 1.0, 0.3198], ["H", 0.1667, 0.1667, 0.3198], ["H", 0.3333, 0.5, 0.3198], ["H", 0.5, 0.8333, 0.3198], ["H", 0.6667, 0.6667, 0.3198], ["H", 0.6667, 0.1667, 0.3198], ["H", 0.8333, 0.5, 0.3198], ["H", 0.0, 0.8333, 0.3198], ["H", 1.0, 0.3333, 0.3198], ["Ga", 0.0036, 0.5018, 0.0001], ["Ga", 0.1693, 0.8346, 0.0012], ["Ga", 0.0051, 0.0041, 0.0027], ["Ga", 0.1686, 0.3342, 0.9999], ["Ga", 0.334, 0.6644, 0.0011], ["Ga", 0.3366, 0.168, 0.0024], ["Ga", 0.5012, 0.4997, 0.0001], ["Ga", 0.6722, 0.8355, 0.9987], ["Ga", 0.4993, 0.0, 0.0014], ["Ga", 0.6712, 0.3354, 0.0013], ["Ga", 0.8341, 0.6649, 0.0009], ["Ga", 0.832, 0.1643, 0.0002], ["N", 0.1681, 0.6672, 0.0135], ["N", 0.3339, 1.0, 0.0136], ["N", 0.1705, 0.1703, 0.0141], ["N", 0.3345, 0.4998, 0.0133], ["N", 0.5033, 0.8334, 0.0116], ["N", 0.5057, 0.3354, 0.0134], ["N", 0.6679, 0.6676, 0.0121], ["N", 0.8349, 0.0012, 0.0134], ["N", 0.6673, 0.1665, 0.0134], ["N", 0.8374, 0.5003, 0.0135], ["N", 0.0011, 0.8329, 0.0126], ["N", 0.9999, 0.3325, 0.0116], ["Ga", 0.1666, 0.6664, 0.0522], ["Ga", 0.3334, 0.9999, 0.0525], ["Ga", 0.1673, 0.1678, 0.0526], ["Ga", 0.3334, 0.4997, 0.052], ["Ga", 0.5008, 0.8331, 0.0515], ["Ga", 0.5013, 0.3342, 0.0522], ["Ga", 0.6666, 0.6669, 0.0516], ["Ga", 0.8328, 0.0, 0.0521], ["Ga", 0.6671, 0.1669, 0.0522], ["Ga", 0.8341, 0.4999, 0.0522], ["Ga", 0.0001, 0.8329, 0.0521], ["Ga", 0.0001, 0.3332, 0.0515], ["N", 0.0, 0.5, 0.0647], ["N", 0.1667, 0.8333, 0.0647], ["N", 0.0, 0.0, 0.0647], ["N", 0.1667, 0.3333, 0.0647], ["N", 0.3333, 0.6667, 0.0647], ["N", 0.3333, 0.1667, 0.0647], ["N", 0.5, 0.5, 0.0647], ["N", 0.6667, 0.8333, 0.0647], ["N", 0.5, 0.0, 0.0647], ["N", 0.6667, 0.3333, 0.0647], ["N", 0.8333, 0.6667, 0.0647], ["N", 0.8333, 0.1667, 0.0647], ["Ga", 0.0, 0.5, 0.1038], ["Ga", 0.1667, 0.8333, 0.1038], ["Ga", 0.0, 0.0, 0.1038], ["Ga", 0.1667, 0.3333, 0.1038], ["Ga", 0.3333, 0.6667, 0.1038], ["Ga", 0.3333, 0.1667, 0.1038], ["Ga", 0.5, 0.5, 0.1038], ["Ga", 0.6667, 0.8333, 0.1038], ["Ga", 0.5, 0.0, 0.1038], ["Ga", 0.6667, 0.3333, 0.1038], ["Ga", 0.8333, 0.6667, 0.1038], ["Ga", 0.8333, 0.1667, 0.1038], ["N", 0.1667, 0.6667, 0.1165], ["N", 0.3333, 1.0, 0.1165], ["N", 0.1667, 0.1667, 0.1165], ["N", 0.3333, 0.5, 0.1165], ["N", 0.5, 0.8333, 0.1165], ["N", 0.5, 0.3333, 0.1165], ["N", 0.6667, 0.6667, 0.1165], ["N", 0.8333, 1.0, 0.1165], ["N", 0.6667, 0.1667, 0.1165], ["N", 0.8333, 0.5, 0.1165], ["N", 0.0, 0.8333, 0.1165], ["N", 1.0, 0.3333, 0.1165], ["Ga", 0.1667, 0.6667, 0.1556], ["Ga", 0.3333, 1.0, 0.1556], ["Ga", 0.1667, 0.1667, 0.1556], ["Ga", 0.3333, 0.5, 0.1556], ["Ga", 0.5, 0.8333, 0.1556], ["Ga", 0.5, 0.3333, 0.1556], ["Ga", 0.6667, 0.6667, 0.1556], ["Ga", 0.8333, 1.0, 0.1556], ["Ga", 0.6667, 0.1667, 0.1556], ["Ga", 0.8333, 0.5, 0.1556], ["Ga", 0.0, 0.8333, 0.1556], ["Ga", 1.0, 0.3333, 0.1556], ["N", 0.0, 0.5, 0.1684], ["N", 0.1667, 0.8333, 0.1684], ["N", 0.0, 0.0, 0.1684], ["N", 0.1667, 0.3333, 0.1684], ["N", 0.3333, 0.6667, 0.1684], ["N", 0.3333, 0.1667, 0.1684], ["N", 0.5, 0.5, 0.1684], ["N", 0.6667, 0.8333, 0.1684], ["N", 0.5, 0.0, 0.1684], ["N", 0.6667, 0.3333, 0.1684], ["N", 0.8333, 0.6667, 0.1684], ["N", 0.8333, 0.1667, 0.1684], ["Ga", 0.0, 0.5, 0.2075], ["Ga", 0.1667, 0.8333, 0.2075], ["Ga", 0.0, 0.0, 0.2075], ["Ga", 0.1667, 0.3333, 0.2075], ["Ga", 0.3333, 0.6667, 0.2075], ["Ga", 0.3333, 0.1667, 0.2075], ["Ga", 0.5, 0.5, 0.2075], ["Ga", 0.6667, 0.8333, 0.2075], ["Ga", 0.5, 0.0, 0.2075], ["Ga", 0.6667, 0.3333, 0.2075], ["Ga", 0.8333, 0.6667, 0.2075], ["Ga", 0.8333, 0.1667, 0.2075], ["N", 0.1667, 0.6667, 0.2203], ["N", 0.3333, 1.0, 0.2203], ["N", 0.1667, 0.1667, 0.2203], ["N", 0.3333, 0.5, 0.2203], ["N", 0.5, 0.8333, 0.2203], ["N", 0.5, 0.3333, 0.2203], ["N", 0.6667, 0.6667, 0.2203], ["N", 0.8333, 1.0, 0.2203], ["N", 0.6667, 0.1667, 0.2203], ["N", 0.8333, 0.5, 0.2203], ["N", 0.0, 0.8333, 0.2203], ["N", 1.0, 0.3333, 0.2203], ["H", 0.3333, 1.0, 0.2407], ["H", 0.1667, 0.1667, 0.2407], ["H", 0.3333, 0.5, 0.2407], ["H", 0.5, 0.8333, 0.2407], ["H", 0.6667, 0.6667, 0.2407], ["H", 0.6667, 0.1667, 0.2407], ["H", 0.8333, 0.5, 0.2407], ["H", 0.0, 0.8333, 0.2407], ["H", 1.0, 0.3333, 0.2407], ["O", 0.1577, 0.6659, 0.7985], ["Nb", 0.9854, 0.3425, 0.6148], ["Nb", 0.9304, 0.8956, 0.8344], ["O", 0.2037, 0.345, 0.7874], ["Nb", 0.4098, 0.09, 0.6825], ["O", 0.3153, 0.4439, 0.6506], ["O", 0.4309, 0.0399, 0.8727], ["O", 0.8984, 0.6672, 0.8702], ["O", 0.3835, 0.2558, 0.6906], ["O", 0.5889, 0.9137, 0.8098], ["O", 0.0065, 0.4856, 0.6382], ["Nb", 0.0732, 0.2337, 0.7265], ["O", 0.9272, 0.1077, 0.9139], ["O", 0.6474, 0.1349, 0.7557], ["Nb", 0.4823, 0.1683, 0.6112], ["B", 0.5649, 0.3669, 0.9163], ["Nb", 0.5445, 0.7702, 0.834], ["N", 0.2476, 0.4078, 0.709], ["O", 0.8072, 0.1754, 0.7989], ["Nb", 0.7187, 0.1546, 0.7221], ["O", 0.1526, 0.9612, 0.7775], ["O", 0.4069, 0.7316, 0.7067], ["O", 0.4005, 0.9475, 0.7824], ["O", 0.0146, 0.0226, 0.9661], ["N", 0.475, 0.8051, 0.8635], ["Nb", 0.0173, 0.0659, 0.6331], ["O", 0.8925, 0.8884, 0.6467], ["O", 0.3397, 0.1835, 0.9659], ["O", 0.0157, 0.5249, 0.9622], ["O", 0.3029, 0.7498, 0.9133], ["N", 0.209, 0.9285, 0.9006], ["O", 0.4484, 0.175, 0.6468], ["O", 0.8748, 0.6764, 0.6003], ["Nb", 0.3249, 0.8361, 0.8784], ["O", 0.7, 0.4711, 0.9169], ["N", 0.5741, 0.7505, 0.6515], ["O", 0.4751, 0.4709, 0.9642], ["O", 0.2875, 0.9426, 0.83], ["O", 0.0763, 0.1604, 0.6925], ["O", 0.8547, 0.455, 0.8309], ["Nb", 0.1902, 0.6937, 0.9445], ["O", 0.0113, 0.6502, 0.9198], ["O", 0.8294, 0.2236, 0.5948], ["Nb", 0.0816, 0.7511, 0.6901], ["Nb", 0.1639, 0.1457, 0.7901], ["N", 0.8586, 0.2145, 0.8615], ["N", 0.5829, 0.1852, 0.8191], ["O", 0.6605, 0.9824, 0.7004], ["Nb", 0.4064, 0.14, 0.8359], ["O", 0.3955, 0.6067, 0.8163], ["N", 0.2942, 0.6009, 0.7598], ["O", 0.7117, 0.855, 0.9623], ["Nb", 0.6537, 0.1585, 0.9452], ["O", 0.5054, 0.0302, 0.9643], ["O", 0.7274, 0.7922, 0.838], ["Nb", 0.8734, 0.9622, 0.9418], ["N", 0.0782, 0.5865, 0.7107], ["N", 0.6978, 0.8063, 0.5988], ["O", 0.0002, 0.5075, 0.5918], ["O", 0.8457, 0.3335, 0.92], ["Nb", 0.2578, 0.3018, 0.6781], ["O", 0.191, 0.8326, 0.964], ["B", 0.5919, 0.4592, 0.6086], ["Nb", 0.3248, 0.3171, 0.9469], ["N", 0.6247, 0.3517, 0.599], ["N", 0.1656, 0.7014, 0.8601], ["O", 0.1646, 0.7962, 0.5981], ["O", 0.3259, 0.1488, 0.5944], ["O", 0.9511, 0.7703, 0.704], ["N", 0.0058, 0.7865, 0.8192], ["O", 0.0382, 0.7293, 0.6517], ["Nb", 0.7253, 0.741, 0.6291], ["O", 0.3199, 0.7043, 0.6557], ["O", 0.5304, 0.2245, 0.9187], ["O", 0.3041, 0.6528, 0.9645], ["N", 0.0076, 0.0553, 0.8131], ["O", 0.6533, 0.0642, 0.912], ["O", 0.6529, 0.5385, 0.6312], ["Nb", 0.8331, 0.189, 0.8983], ["O", 0.4543, 0.3853, 0.9136], ["O", 0.9555, 0.1926, 0.6399], ["O", 0.3556, 0.2202, 0.8662], ["O", 0.8772, 0.133, 0.7309], ["Nb", 0.8836, 0.3002, 0.8278], ["N", 0.3277, 0.198, 0.8096], ["Nb", 0.3377, 0.1301, 0.8988], ["O", 0.0703, 0.4131, 0.8204], ["Nb", 0.8528, 0.518, 0.9401], ["O", 0.0199, 0.0323, 0.5975], ["O", 0.1403, 0.158, 0.7499], ["O", 0.5599, 0.1552, 0.7062], ["Nb", 0.2175, 0.861, 0.7962], ["O", 0.7951, 0.1401, 0.9629], ["Nb", 0.2502, 0.5752, 0.724], ["Nb", 0.9945, 0.6416, 0.8419], ["O", 0.4886, 0.981, 0.6632], ["O", 0.4979, 0.4873, 0.5962], ["O", 0.2178, 0.1691, 0.9181], ["Nb", 0.2343, 0.5245, 0.7948], ["O", 0.8322, 0.6286, 0.9645], ["N", 0.2521, 0.9321, 0.6935], ["O", 0.0472, 0.3987, 0.7379], ["O", 0.5091, 0.0294, 0.5965], ["B", 0.9805, 0.4482, 0.7204], ["Nb", 0.3887, 0.6242, 0.6343], ["Nb", 0.6016, 0.0761, 0.7935], ["O", 0.138, 0.3524, 0.597], ["Nb", 0.0184, 0.6557, 0.6169], ["O", 0.0059, 0.9459, 0.8689], ["Nb", 0.5181, 0.8474, 0.6781], ["Nb", 0.009, 0.8189, 0.8962], ["N", 0.8953, 0.8344, 0.9212], ["O", 0.1906, 0.1521, 0.6482], ["O", 0.1824, 0.3345, 0.9628], ["O", 0.8446, 0.3524, 0.7139], ["O", 0.7066, 0.3378, 0.9636], ["O", 0.3517, 0.6569, 0.5996]]}, "structure_after_r2scan": {"lattice_angstrom": [[9.567, 5.524, 0.0], [-9.567, 5.524, 0.0], [0.0, 0.0, 50.065]], "sites_fractional": [["Ga", 0.0026, 0.5002, 0.5562], ["Ga", 0.1686, 0.8308, 0.5616], ["Ga", 0.002, 0.0032, 0.5614], ["Ga", 0.1698, 0.3408, 0.5618], ["Ga", 0.3373, 0.6682, 0.5601], ["Ga", 0.3315, 0.1657, 0.5597], ["Ga", 0.4981, 0.4975, 0.5599], ["Ga", 0.6692, 0.8299, 0.5631], ["Ga", 0.5032, 0.0018, 0.5604], ["Ga", 0.6641, 0.3388, 0.5618], ["Ga", 0.8368, 0.6674, 0.5606], ["Ga", 0.833, 0.1694, 0.56], ["N", 0.172, 0.6693, 0.5467], ["N", 0.3324, 0.997, 0.548], ["N", 0.1666, 0.1714, 0.5487], ["N", 0.3346, 0.5006, 0.5473], ["N", 0.5061, 0.8363, 0.5485], ["N", 0.4971, 0.3318, 0.5467], ["N", 0.6686, 0.6641, 0.548], ["N", 0.8336, 0.0007, 0.549], ["N", 0.6682, 0.1728, 0.5481], ["N", 0.8325, 0.4998, 0.5472], ["N", 0.0034, 0.8367, 0.5487], ["N", 0.0022, 0.3316, 0.5467], ["Ga", 0.1686, 0.6682, 0.5082], ["Ga", 0.3331, 0.9992, 0.5089], ["Ga", 0.1667, 0.1679, 0.5092], ["Ga", 0.3333, 0.4996, 0.5086], ["Ga", 0.5016, 0.8341, 0.5092], ["Ga", 0.4999, 0.3333, 0.5084], ["Ga", 0.6669, 0.6665, 0.509], ["Ga", 0.833, 0.9997, 0.5094], ["Ga", 0.6669, 0.1682, 0.509], ["Ga", 0.8317, 0.4996, 0.5084], ["Ga", 0.0007, 0.8339, 0.5092], ["Ga", 0.0006, 0.3321, 0.5082], ["N", 0.0, 0.5, 0.4958], ["N", 0.1667, 0.8333, 0.4958], ["N", 0.0, 0.0, 0.4958], ["N", 0.1667, 0.3333, 0.4958], ["N", 0.3333, 0.6667, 0.4958], ["N", 0.3333, 0.1667, 0.4958], ["N", 0.5, 0.5, 0.4958], ["N", 0.6667, 0.8333, 0.4958], ["N", 0.5, 0.0, 0.4958], ["N", 0.6667, 0.3333, 0.4958], ["N", 0.8333, 0.6667, 0.4958], ["N", 0.8333, 0.1667, 0.4958], ["Ga", 0.0, 0.5, 0.4567], ["Ga", 0.1667, 0.8333, 0.4567], ["Ga", 0.0, 0.0, 0.4567], ["Ga", 0.1667, 0.3333, 0.4567], ["Ga", 0.3333, 0.6667, 0.4567], ["Ga", 0.3333, 0.1667, 0.4567], ["Ga", 0.5, 0.5, 0.4567], ["Ga", 0.6667, 0.8333, 0.4567], ["Ga", 0.5, 0.0, 0.4567], ["Ga", 0.6667, 0.3333, 0.4567], ["Ga", 0.8333, 0.6667, 0.4567], ["Ga", 0.8333, 0.1667, 0.4567], ["N", 0.1667, 0.6667, 0.4439], ["N", 0.3333, 1.0, 0.4439], ["N", 0.1667, 0.1667, 0.4439], ["N", 0.3333, 0.5, 0.4439], ["N", 0.5, 0.8333, 0.4439], ["N", 0.5, 0.3333, 0.4439], ["N", 0.6667, 0.6667, 0.4439], ["N", 0.8333, 1.0, 0.4439], ["N", 0.6667, 0.1667, 0.4439], ["N", 0.8333, 0.5, 0.4439], ["N", 0.0, 0.8333, 0.4439], ["N", 1.0, 0.3333, 0.4439], ["Ga", 0.1667, 0.6667, 0.4048], ["Ga", 0.3333, 1.0, 0.4048], ["Ga", 0.1667, 0.1667, 0.4048], ["Ga", 0.3333, 0.5, 0.4048], ["Ga", 0.5, 0.8333, 0.4048], ["Ga", 0.5, 0.3333, 0.4048], ["Ga", 0.6667, 0.6667, 0.4048], ["Ga", 0.8333, 1.0, 0.4048], ["Ga", 0.6667, 0.1667, 0.4048], ["Ga", 0.8333, 0.5, 0.4048], ["Ga", 0.0, 0.8333, 0.4048], ["Ga", 1.0, 0.3333, 0.4048], ["N", 0.0, 0.5, 0.392], ["N", 0.1667, 0.8333, 0.392], ["N", 0.0, 0.0, 0.392], ["N", 0.1667, 0.3333, 0.392], ["N", 0.3333, 0.6667, 0.392], ["N", 0.3333, 0.1667, 0.392], ["N", 0.5, 0.5, 0.392], ["N", 0.6667, 0.8333, 0.392], ["N", 0.5, 0.0, 0.392], ["N", 0.6667, 0.3333, 0.392], ["N", 0.8333, 0.6667, 0.392], ["N", 0.8333, 0.1667, 0.392], ["Ga", 0.0, 0.5, 0.3529], ["Ga", 0.1667, 0.8333, 0.3529], ["Ga", 0.0, 0.0, 0.3529], ["Ga", 0.1667, 0.3333, 0.3529], ["Ga", 0.3333, 0.6667, 0.3529], ["Ga", 0.3333, 0.1667, 0.3529], ["Ga", 0.5, 0.5, 0.3529], ["Ga", 0.6667, 0.8333, 0.3529], ["Ga", 0.5, 0.0, 0.3529], ["Ga", 0.6667, 0.3333, 0.3529], ["Ga", 0.8333, 0.6667, 0.3529], ["Ga", 0.8333, 0.1667, 0.3529], ["N", 0.1667, 0.6667, 0.3401], ["N", 0.3333, 1.0, 0.3401], ["N", 0.1667, 0.1667, 0.3401], ["N", 0.3333, 0.5, 0.3401], ["N", 0.5, 0.8333, 0.3401], ["N", 0.5, 0.3333, 0.3401], ["N", 0.6667, 0.6667, 0.3401], ["N", 0.8333, 1.0, 0.3401], ["N", 0.6667, 0.1667, 0.3401], ["N", 0.8333, 0.5, 0.3401], ["N", 0.0, 0.8333, 0.3401], ["N", 1.0, 0.3333, 0.3401], ["H", 0.3333, 1.0, 0.3198], ["H", 0.1667, 0.1667, 0.3198], ["H", 0.3333, 0.5, 0.3198], ["H", 0.5, 0.8333, 0.3198], ["H", 0.6667, 0.6667, 0.3198], ["H", 0.6667, 0.1667, 0.3198], ["H", 0.8333, 0.5, 0.3198], ["H", 0.0, 0.8333, 0.3198], ["H", 1.0, 0.3333, 0.3198], ["Ga", 0.0027, 0.5022, 0.999], ["Ga", 0.1683, 0.8348, 0.0], ["Ga", 0.0031, 0.0043, 0.0016], ["Ga", 0.1681, 0.3338, 0.999], ["Ga", 0.3326, 0.6648, 0.9999], ["Ga", 0.3352, 0.1677, 0.0022], ["Ga", 0.4993, 0.4979, 0.9993], ["Ga", 0.6713, 0.8356, 0.998], ["Ga", 0.4984, 0.0005, 0.0011], ["Ga", 0.6706, 0.3356, 0.0008], ["Ga", 0.833, 0.6648, 0.0001], ["Ga", 0.8305, 0.1639, 0.9994], ["N", 0.167, 0.6675, 0.013], ["N", 0.3323, 0.9991, 0.0135], ["N", 0.1687, 0.1699, 0.0138], ["N", 0.3335, 0.5002, 0.0127], ["N", 0.5022, 0.8333, 0.0113], ["N", 0.5049, 0.3348, 0.0133], ["N", 0.6665, 0.6669, 0.0117], ["N", 0.8334, 0.0011, 0.0131], ["N", 0.6668, 0.1669, 0.0133], ["N", 0.8372, 0.5007, 0.0132], ["N", 0.0004, 0.8336, 0.012], ["N", 0.9994, 0.3327, 0.011], ["Ga", 0.1665, 0.6665, 0.0517], ["Ga", 0.333, 0.9997, 0.0523], ["Ga", 0.1669, 0.1677, 0.0522], ["Ga", 0.3333, 0.4998, 0.0515], ["Ga", 0.5006, 0.833, 0.0512], ["Ga", 0.5012, 0.3342, 0.052], ["Ga", 0.6663, 0.6668, 0.0512], ["Ga", 0.8327, 0.0001, 0.0518], ["Ga", 0.6671, 0.167, 0.052], ["Ga", 0.8342, 0.5001, 0.0519], ["Ga", 0.0001, 0.8332, 0.0516], ["Ga", 1.0, 0.3333, 0.051], ["N", 0.0, 0.5, 0.0647], ["N", 0.1667, 0.8333, 0.0647], ["N", 0.0, 0.0, 0.0647], ["N", 0.1667, 0.3333, 0.0647], ["N", 0.3333, 0.6667, 0.0647], ["N", 0.3333, 0.1667, 0.0647], ["N", 0.5, 0.5, 0.0647], ["N", 0.6667, 0.8333, 0.0647], ["N", 0.5, 0.0, 0.0647], ["N", 0.6667, 0.3333, 0.0647], ["N", 0.8333, 0.6667, 0.0647], ["N", 0.8333, 0.1667, 0.0647], ["Ga", 0.0, 0.5, 0.1038], ["Ga", 0.1667, 0.8333, 0.1038], ["Ga", 0.0, 0.0, 0.1038], ["Ga", 0.1667, 0.3333, 0.1038], ["Ga", 0.3333, 0.6667, 0.1038], ["Ga", 0.3333, 0.1667, 0.1038], ["Ga", 0.5, 0.5, 0.1038], ["Ga", 0.6667, 0.8333, 0.1038], ["Ga", 0.5, 0.0, 0.1038], ["Ga", 0.6667, 0.3333, 0.1038], ["Ga", 0.8333, 0.6667, 0.1038], ["Ga", 0.8333, 0.1667, 0.1038], ["N", 0.1667, 0.6667, 0.1165], ["N", 0.3333, 1.0, 0.1165], ["N", 0.1667, 0.1667, 0.1165], ["N", 0.3333, 0.5, 0.1165], ["N", 0.5, 0.8333, 0.1165], ["N", 0.5, 0.3333, 0.1165], ["N", 0.6667, 0.6667, 0.1165], ["N", 0.8333, 1.0, 0.1165], ["N", 0.6667, 0.1667, 0.1165], ["N", 0.8333, 0.5, 0.1165], ["N", 0.0, 0.8333, 0.1165], ["N", 1.0, 0.3333, 0.1165], ["Ga", 0.1667, 0.6667, 0.1556], ["Ga", 0.3333, 1.0, 0.1556], ["Ga", 0.1667, 0.1667, 0.1556], ["Ga", 0.3333, 0.5, 0.1556], ["Ga", 0.5, 0.8333, 0.1556], ["Ga", 0.5, 0.3333, 0.1556], ["Ga", 0.6667, 0.6667, 0.1556], ["Ga", 0.8333, 1.0, 0.1556], ["Ga", 0.6667, 0.1667, 0.1556], ["Ga", 0.8333, 0.5, 0.1556], ["Ga", 0.0, 0.8333, 0.1556], ["Ga", 1.0, 0.3333, 0.1556], ["N", 0.0, 0.5, 0.1684], ["N", 0.1667, 0.8333, 0.1684], ["N", 0.0, 0.0, 0.1684], ["N", 0.1667, 0.3333, 0.1684], ["N", 0.3333, 0.6667, 0.1684], ["N", 0.3333, 0.1667, 0.1684], ["N", 0.5, 0.5, 0.1684], ["N", 0.6667, 0.8333, 0.1684], ["N", 0.5, 0.0, 0.1684], ["N", 0.6667, 0.3333, 0.1684], ["N", 0.8333, 0.6667, 0.1684], ["N", 0.8333, 0.1667, 0.1684], ["Ga", 0.0, 0.5, 0.2075], ["Ga", 0.1667, 0.8333, 0.2075], ["Ga", 0.0, 0.0, 0.2075], ["Ga", 0.1667, 0.3333, 0.2075], ["Ga", 0.3333, 0.6667, 0.2075], ["Ga", 0.3333, 0.1667, 0.2075], ["Ga", 0.5, 0.5, 0.2075], ["Ga", 0.6667, 0.8333, 0.2075], ["Ga", 0.5, 0.0, 0.2075], ["Ga", 0.6667, 0.3333, 0.2075], ["Ga", 0.8333, 0.6667, 0.2075], ["Ga", 0.8333, 0.1667, 0.2075], ["N", 0.1667, 0.6667, 0.2203], ["N", 0.3333, 1.0, 0.2203], ["N", 0.1667, 0.1667, 0.2203], ["N", 0.3333, 0.5, 0.2203], ["N", 0.5, 0.8333, 0.2203], ["N", 0.5, 0.3333, 0.2203], ["N", 0.6667, 0.6667, 0.2203], ["N", 0.8333, 1.0, 0.2203], ["N", 0.6667, 0.1667, 0.2203], ["N", 0.8333, 0.5, 0.2203], ["N", 0.0, 0.8333, 0.2203], ["N", 1.0, 0.3333, 0.2203], ["H", 0.3333, 1.0, 0.2407], ["H", 0.1667, 0.1667, 0.2407], ["H", 0.3333, 0.5, 0.2407], ["H", 0.5, 0.8333, 0.2407], ["H", 0.6667, 0.6667, 0.2407], ["H", 0.6667, 0.1667, 0.2407], ["H", 0.8333, 0.5, 0.2407], ["H", 0.0, 0.8333, 0.2407], ["H", 1.0, 0.3333, 0.2407], ["O", 0.1601, 0.6858, 0.7955], ["Nb", 0.993, 0.3357, 0.617], ["Nb", 0.8879, 0.8544, 0.8336], ["O", 0.1531, 0.307, 0.7951], ["Nb", 0.3273, 0.0369, 0.6792], ["O", 0.3088, 0.3943, 0.6485], ["O", 0.432, 0.0414, 0.8725], ["O", 0.8848, 0.6525, 0.8686], ["O", 0.3416, 0.2201, 0.6918], ["O", 0.5644, 0.8888, 0.8042], ["O", 0.9545, 0.4466, 0.6383], ["Nb", 0.0075, 0.1768, 0.7216], ["O", 0.9108, 0.1016, 0.9114], ["O", 0.6121, 0.0849, 0.7507], ["Nb", 0.4885, 0.1672, 0.6129], ["B", 0.5571, 0.3669, 0.9158], ["Nb", 0.5096, 0.7435, 0.8294], ["N", 0.1842, 0.3607, 0.7056], ["O", 0.7822, 0.1702, 0.795], ["Nb", 0.6487, 0.098, 0.7147], ["O", 0.1046, 0.9326, 0.7751], ["O", 0.3193, 0.6727, 0.7024], ["O", 0.3814, 0.9652, 0.7831], ["O", 0.005, 0.0267, 0.9653], ["N", 0.4512, 0.7919, 0.8592], ["Nb", 0.0209, 0.0392, 0.6347], ["O", 0.8649, 0.8814, 0.648], ["O", 0.3322, 0.1769, 0.9659], ["O", 0.0122, 0.5244, 0.9613], ["O", 0.288, 0.752, 0.9109], ["N", 0.193, 0.9228, 0.8942], ["O", 0.4656, 0.1629, 0.6486], ["O", 0.8695, 0.6544, 0.5972], ["Nb", 0.2992, 0.8176, 0.8733], ["O", 0.6931, 0.4702, 0.9169], ["N", 0.5189, 0.7081, 0.6477], ["O", 0.4727, 0.462, 0.9637], ["O", 0.2838, 0.9092, 0.8346], ["O", 0.0429, 0.1057, 0.6902], ["O", 0.791, 0.4419, 0.8335], ["Nb", 0.1867, 0.6943, 0.9429], ["O", 0.0029, 0.6488, 0.9187], ["O", 0.848, 0.2045, 0.597], ["Nb", 0.012, 0.7056, 0.6893], ["Nb", 0.1113, 0.1063, 0.7906], ["N", 0.8213, 0.2085, 0.859], ["N", 0.5774, 0.172, 0.8186], ["O", 0.5794, 0.9223, 0.693], ["Nb", 0.3935, 0.1125, 0.8361], ["O", 0.351, 0.5864, 0.8136], ["N", 0.2049, 0.5288, 0.7583], ["O", 0.7078, 0.856, 0.9617], ["Nb", 0.648, 0.1592, 0.9448], ["O", 0.502, 0.0308, 0.9644], ["O", 0.6843, 0.748, 0.8345], ["Nb", 0.8662, 0.9616, 0.9403], ["N", 0.0033, 0.5335, 0.7076], ["N", 0.6919, 0.8014, 0.5993], ["O", 0.0134, 0.498, 0.5925], ["O", 0.8375, 0.3322, 0.919], ["Nb", 0.2215, 0.2665, 0.6769], ["O", 0.1845, 0.8316, 0.9628], ["B", 0.5938, 0.4604, 0.609], ["Nb", 0.3207, 0.3096, 0.9459], ["N", 0.626, 0.3535, 0.5994], ["N", 0.1389, 0.6626, 0.8595], ["O", 0.1533, 0.7868, 0.5984], ["O", 0.3295, 0.1478, 0.5963], ["O", 0.8683, 0.7117, 0.6999], ["N", 0.9913, 0.768, 0.82], ["O", 0.0042, 0.7059, 0.6504], ["Nb", 0.6948, 0.7356, 0.6313], ["O", 0.2519, 0.6158, 0.6475], ["O", 0.5225, 0.2246, 0.9186], ["O", 0.304, 0.6587, 0.9634], ["N", 0.9494, 0.0086, 0.8113], ["O", 0.6444, 0.064, 0.912], ["O", 0.6574, 0.5436, 0.6308], ["Nb", 0.8189, 0.1879, 0.8964], ["O", 0.4491, 0.3888, 0.9127], ["O", 0.0171, 0.2054, 0.6421], ["O", 0.3516, 0.2145, 0.8636], ["O", 0.8131, 0.0746, 0.7181], ["Nb", 0.8034, 0.2801, 0.8259], ["N", 0.2664, 0.1171, 0.811], ["Nb", 0.3339, 0.1224, 0.896], ["O", 0.0011, 0.43, 0.8159], ["Nb", 0.8483, 0.518, 0.9393], ["O", 0.02, 0.0186, 0.5986], ["O", 0.0689, 0.1324, 0.7518], ["O", 0.4792, 0.0842, 0.7032], ["Nb", 0.1928, 0.8648, 0.7977], ["O", 0.7903, 0.1418, 0.9624], ["Nb", 0.1719, 0.5177, 0.7215], ["Nb", 0.9709, 0.6099, 0.8401], ["O", 0.3761, 0.9011, 0.66], ["O", 0.4919, 0.4832, 0.5972], ["O", 0.2191, 0.1604, 0.9179], ["Nb", 0.1753, 0.487, 0.7951], ["O", 0.8303, 0.6294, 0.964], ["N", 0.1772, 0.8891, 0.6956], ["O", 0.9698, 0.3356, 0.7306], ["O", 0.5177, 0.032, 0.5969], ["B", 0.9045, 0.3896, 0.7141], ["Nb", 0.3518, 0.5646, 0.627], ["Nb", 0.5787, 0.0529, 0.7895], ["O", 0.1675, 0.3789, 0.5993], ["Nb", 0.0051, 0.6392, 0.6159], ["O", 0.9625, 0.9247, 0.8674], ["Nb", 0.4315, 0.7833, 0.6731], ["Nb", 0.9926, 0.8103, 0.8935], ["N", 0.8932, 0.8337, 0.9211], ["O", 0.1848, 0.0731, 0.6512], ["O", 0.1819, 0.3331, 0.962], ["O", 0.7704, 0.2956, 0.7062], ["O", 0.703, 0.3385, 0.9634], ["O", 0.3605, 0.6594, 0.5959]]}, "definitions": "The barrier for holes is the channel's valence edge less the insulator's, and that for electrons is the insulator's conduction edge less the channel's. By our own rule, the glass's valence edge passes over one filled level for every 20 anions, which in oxides usually puts it 0.2 to 0.7 eV under the highest, and with nitrogen can put it further. Its conduction edge passes over up to as many empty levels that are spread over fewer than ten atoms.", "run_times": ["r²SCAN and HSE06 on the channel's crystal (4 atoms): 11 s on 16 vCPUs (Intel Xeon).", "melt, quench and vibrations of the glass with PET-MAD, 6 runs (102 atoms): 1,749 to 2,222 s each on 4 vCPUs (AMD EPYC).", "r²SCAN relaxation of the glass in the DFT code, 6 runs (102 atoms): 201 to 1,009 s each on 16 vCPUs (Intel Xeon).", "levels of the glass in the DFT code, once with HSE06 and twice with dielectric-dependent PBE0, 6 runs (102 atoms): 433 to 757 s each on 16 vCPUs (Intel Xeon).", "melt and quench of the insulator on the channel with PET-MAD, 10 runs (285 atoms): 523 to 1,616 s each on 16 vCPUs (AMD EPYC, Intel Xeon).", "r²SCAN relaxation of the stack in the DFT code, 10 runs (375 atoms): 685 to 2,504 s each on 16 vCPUs (Intel Xeon)."]}